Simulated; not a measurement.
{"formula": "La4SeS5", "space_group": "Immm", "property": "electronic permittivity and Born charges", "method": {"name": "HSE06 perturbation theory, with the ions held, on the structure from r²SCAN+rVV10", "program": "dft", "known_error": "In our tests of HSE06 on 19 crystals without moments, the electronic permittivity was typically 2% from the measured one, and at worst 35% too low."}, "notes": ["The indices and the reflectance, at normal incidence, hold well below the gap and above the vibrations, and the polarisability is by Clausius and Mossotti's relation. A single permittivity is a mean over directions, and the single index and the reflectance follow from the mean electronic permittivity. The principal indices are listed lowest first, and the birefringence is their spread.", "Tensors have x along a and y in the plane of a and b, and a Born tensor is that of the atom at its site's listed position, with a row for each direction of the field. An element's sites are numbered in the structure's order.", "The structure's stability wasn't tested in HSE06.", "The remaining notes are on the crystal's structure and ground state.", "The gap in r²SCAN+rVV10 is typically 20 to 30% too narrow, by our tests."], "caution": "Some of these results are doubtful; see the notes after them.", "values": {"electronic_permittivity": 5.65, "refractive_index": 2.38, "principal_refractive_indices": [2.371, 2.378, 2.383], "birefringence": 0.012, "reflectance_below_the_gap": 0.166, "electronic_polarisability_Å3_per_formula_unit": 41.8, "electronic_permittivity_tensor": [[5.65, 0, 0], [0, 5.68, 0], [0, 0, 5.62]], "born_charges_e": [{"site": "La1", "mean": 4.27, "tensor": [[4.34, 0, 0], [0, 3.89, 0], [0, 0, 4.58]]}, {"site": "La2", "mean": 3.88, "tensor": [[3.85, 0, 0], [0, 4.42, 0], [0, 0, 3.37]]}, {"site": "Se", "mean": -2.64, "tensor": [[-3.24, 0, 0], [0, -2.74, 0], [0, 0, -1.94]]}, {"site": "S1", "mean": -2.92, "tensor": [[-4.16, 0, 0], [0, -3.61, 0], [0, 0, -0.99]]}, {"site": "S2", "mean": -2.68, "tensor": [[-2.25, 0, 0], [0, -2.56, 0.22], [0, 0.22, -3.24]]}]}, "structure": {"cell": {"a": 4.342, "b": 7.987, "c": 16.594}, "sites": [["La", "4g", 0, 0.2378, 0], ["La", "4i", 0, 0, 0.2885], ["Se", "2c", 0.5, 0.5, 0], ["S", "2b", 0, 0.5, 0.5], ["S", "8l", 0, 0.2698, 0.1679]], "relaxed_in": "r²SCAN+rVV10", "starting_structure": "a calculated one from the Alexandria database"}, "ground_state": {"method": "r²SCAN+rVV10", "program": "dft", "energy_above_hull_meV_per_atom": 107, "magnetic_order": "none"}, "notes_on_the_results": {"notes": ["Where the gap without exact exchange is narrow or closed, as it is here, HSE06's electronic permittivity can be far off."]}, "run_times": {"this_property": ["HSE06 single point (10 atoms, 36 k-points): 15 s on 16 vCPUs (AMD EPYC).", "HSE06 DFPT permittivity and Born charges with their ground state (10 atoms, 36 k-points, 48-point k-mesh for the field's response in a reduced basis, 320-point k-mesh for the sum of the electric susceptibility, 12-point k-mesh for the exact exchange in that response): 46 min on 32 vCPUs (Intel Xeon).", "Together these used 25 vCPU-hours."]}}